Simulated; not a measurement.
{"step": "Si• + HCl → Si–Cl + H", "site": "a dangling bond on Si, backed by two O and one Si", "place": "1.4 Å into the amorphous SiO₂ from interface 1, Si(111) under SiO₂", "stack": "SiO₂ on Si(111)", "series": ["a molecule that passivates one dangling bond and frees an H atom (at H147, a dangling bond on Si, backed by two O and one Si) in a stack of SiO₂ on Si(111), by the molecule"], "model": "The clean cell has 273 atoms and is 11.5 × 13.3 Å in the plane. It repeats 18 Å of Si and 12 Å of amorphous SiO₂, with no vacuum. In the plane the Si has r²SCAN's lattice constant (a = 5.444 Å). The film is one small, fully bonded network of about 2.3 g/cm³, which stands in for the glass. The channel's atoms with one, two and three bonds to O number 10, 1 and 0 at interface 1, and 10, 0 and 0 at interface 2. The cell is one of 48 networks that were annealed by switching bonds under a model of springs, with six H atoms on chosen sorts of site. The learned potential PET-MAD relaxed the lowest, and r²SCAN chose among eight for a low energy, a clean gap, a small field in the channel and a usual density. The cell was aged until 47 anneals and pushes with PET-MAD proposed nothing that r²SCAN put 0.01 eV lower. r²SCAN then relaxed its atoms and its period. A real interface has many local structures, and this is only one.", "method": "Plane-wave PAW DFT in our DFT code, with waves that fade out about a cutoff of 510 eV and end at 561, the one k-point (¼, ¼, ¼) and 0.01 eV of Gaussian smearing. A model of springs sketched routes for this step, with its possible partners and the sides from which they meet. A learned potential followed those, and proposed 4 routes. The meta-GGA r²SCAN took a single point at each one's top, and relaxed the ends of each, with all atoms free in a fixed lattice. It ran a climbing-image nudged elastic band of five inner images on 3 of them, and the one with about the lowest top is given, with a preference for the named bonds and for low ends. The screened hybrid HSE06 then relaxed that route's ends and band again. The values in the double range-separated hybrid HISS and the long-range corrected hybrid LC-ωPBE are single points on HSE06's structures. The values in r²SCAN+rVV10 and the GGA RPBE are single points on r²SCAN's structures. The periodic images of each stage's fitted dipole are removed by this study's own model of layered dielectrics. Every functional's start, top and end were solved with a search for lower electronic states. This is one step at one site of one model, and another mechanism can be lower. The energies have no vibrations, tunnelling or temperature.", "known_errors": "Against 10 measured activation energies of H₂'s reaction with dangling bonds and of the H's loss, with zero-point terms, HSE06 was 0.35 eV off on average (16% of their size). That missed our marks, but beat predicting no change between like cases. The others' mean misses were: HISS 0.36 eV (17%), r²SCAN 0.39 eV (18%). At the Si and Ge of a channel, its barriers counted from H₂ in the gas were on average 0.33 eV too low (21%), and its energies to free an H atom 0.48 eV too high (18%). Some of the measured barriers count from H₂ dissolved in the oxide, which could move that first error by 0.1 eV (6%) either way. Those are all in Si, SiGe, SiC or SiO₂, and no other material's, passivant's or step's energy was checked. In 162 cases drawn at random, a wider search from another seed found a top over 0.1 eV lower in r²SCAN for 11, by up to 1.05 eV (65% of its barrier). In 124 cases, VASP's r²SCAN barrier on the same structures differed by 0.01 eV on average (0.9%). A site alone was relaxed once from the clean stack's structure, with no search for lower forms. ", "notes": ["In HSE06 and r²SCAN the H that is given off ends bonded to Si123, and not as a free atom.", "In HSE06 the program warned that an end may lie above its minimum, which would make the barrier from it too low.", "In HSE06 the path passes a well of at least 1.17 eV, so it is more than one step, and only one of its tops was climbed.", "In HSE06 the path dips at least 1.17 eV under its start on that side of the top, so the barrier from that dip is higher.", "In r²SCAN the start reacted as it relaxed, so it was relaxed again with Si146–Cl274 held apart, at about a learned potential's distance. It is no minimum, and energies that count from it depend on that distance.", "In r²SCAN the path passes a well of at least 1.09 eV, so it is more than one step, and only one of its tops was climbed.", "In r²SCAN the path dips at least 1.09 eV under its start on that side of the top, so the barrier from that dip is higher."], "conventions": "The reaction energy is the end's less the start's. Each is this route's own local minimum, with the reactants or the products side by side, and their lowest form can lie well under it. Atoms keep their numbers in the clean stack, but for added ones and the site's own H, which follow those, and z runs across the layers. Each near atom is given in one periodic image, so a bond may cross the cell's edge. An IAO charge is an atom's charge in our DFT code's intrinsic atomic orbitals.", "bonds_in_HSE06": {"broken": ["Si111–Si123", "Cl274–H275"], "formed": ["Si123–H275", "Si146–Cl274"]}, "barrier_eV": {"HSE06": 0.24, "HISS": 0.35, "LC-ωPBE": 0.35, "r²SCAN": 0.16, "r²SCAN+rVV10": 0.15, "RPBE": 0.18}, "reverse_barrier_eV": {"HSE06": 1.48, "HISS": 1.68, "LC-ωPBE": 1.72, "r²SCAN": 1.48, "r²SCAN+rVV10": 1.46, "RPBE": 1.32}, "reaction_energy_eV": {"HSE06": -1.24, "HISS": -1.34, "LC-ωPBE": -1.37, "r²SCAN": -1.32, "r²SCAN+rVV10": -1.3, "RPBE": -1.14}, "eV over the neutral dangling bond alone and HCl in the gas": {"start": {"HSE06": 0.57, "HISS": 0.54, "LC-ωPBE": 0.6, "r²SCAN": 0.32, "r²SCAN+rVV10": 0.02, "RPBE": 1.0}, "top": {"HSE06": 0.81, "HISS": 0.88, "LC-ωPBE": 0.95, "r²SCAN": 0.48, "r²SCAN+rVV10": 0.17, "RPBE": 1.18}, "end": {"HSE06": -0.67, "HISS": -0.8, "LC-ωPBE": -0.77, "r²SCAN": -1.0, "r²SCAN+rVV10": -1.28, "RPBE": -0.14}}, "eV over the neutral passivated site alone and a free H atom": {"start": {"HSE06": 0.53, "HISS": 0.62, "LC-ωPBE": 0.7, "r²SCAN": 0.4, "r²SCAN+rVV10": 0.32, "RPBE": 0.49}, "top": {"HSE06": 0.76, "HISS": 0.97, "LC-ωPBE": 1.05, "r²SCAN": 0.56, "r²SCAN+rVV10": 0.47, "RPBE": 0.67}, "end": {"HSE06": -0.72, "HISS": -0.71, "LC-ωPBE": -0.67, "r²SCAN": -0.92, "r²SCAN+rVV10": -0.98, "RPBE": -0.65}}, "reaction_energy_between_the_separated_parts_eV": {"HSE06": 0.04, "HISS": -0.08, "LC-ωPBE": -0.1, "r²SCAN": -0.08, "r²SCAN+rVV10": -0.3, "RPBE": 0.51}, "agreement_of_the_functionals": {"spread_of_the_barrier": "0.20 eV, or 83% of HSE06's barrier", "all_give_the_reaction_energy_one_sign": true}, "paths": {"HSE06": {"distance_along_it_angstrom": [0.0, 0.67, 1.71, 2.66, 3.55, 4.65, 5.81], "uncorrected_energy_eV": [0.0, -0.25, -1.17, -0.95, 0.24, -1.08, -1.24], "lengths_angstrom": {"Si111–Si123": [2.45, 2.44, 2.44, 2.44, 2.49, 2.73, 3.53], "Si123–H275": [3.64, 3.52, 3.73, 3.43, 2.64, 1.6, 1.49], "Si146–Cl274": [3.09, 2.66, 2.12, 2.1, 2.05, 2.05, 2.05], "Cl274–H275": [1.3, 1.37, 1.97, 2.33, 2.77, 2.96, 2.72]}}, "r²SCAN": {"distance_along_it_angstrom": [0.0, 1.02, 1.9, 2.98, 3.77, 4.82, 5.92], "uncorrected_energy_eV": [0.0, -0.66, -1.09, -0.86, 0.17, -1.0, -1.32], "lengths_angstrom": {"Si111–Si123": [2.45, 2.45, 2.45, 2.44, 2.49, 2.7, 3.51], "Si123–H275": [3.68, 3.62, 3.75, 3.41, 2.72, 1.78, 1.5], "Si146–Cl274": [3.15, 2.34, 2.13, 2.1, 2.06, 2.06, 2.05], "Cl274–H275": [1.3, 1.61, 1.97, 2.4, 2.78, 2.94, 2.76]}}}, "hydrogen's_vibrations_in_r²SCAN": {"moving_atoms_with_all_others_held": ["H275"], "harmonic_modes_per_cm": {"start": [369, 577, 2576], "top": ["1458i", 454, 593], "end": [569, 705, 2110]}, "zero_point_energy_to_add_eV": {"barrier": {"H": -0.153, "D": -0.109}, "reverse_barrier": {"H": -0.145, "D": -0.102}, "reaction_energy": {"H": -0.009, "D": -0.006}}}, "rates": {"about": "Estimates as (kT/h) exp(−barrier/kT), with any zero-point term above, and with no entropy or tunnelling. They are for atoms that already lie as at that end, so the supply of a reactant isn't in them. A barrier under 0.15 eV has none, nor has a path with no top between its ends, or an end that is held or that lies over a dip. The isotope ratio is from the harmonic partition functions of the modes above. An error of 0.1 eV is a factor of 18 at 125 °C, and of 6 at 400 °C.", "reverse at 125 °C": {"log10_per_second": {"HSE06": -4.0, "HISS": -6.5, "LC-ωPBE": -7.0, "r²SCAN": -4.0, "r²SCAN+rVV10": -3.7, "RPBE": -2.0}, "spread_in_decades": 5.0, "rate_over_that_with_D_for_every_moving_H": 3.3}, "reverse at 400 °C": {"log10_per_second": {"HSE06": 3.2, "HISS": 1.7, "LC-ωPBE": 1.4, "r²SCAN": 3.2, "r²SCAN+rVV10": 3.3, "RPBE": 4.3}, "spread_in_decades": 2.9, "rate_over_that_with_D_for_every_moving_H": 2.0}}, "electrons_in_HSE06": {"gap of Si, eV": 1.13, "start": {"iao_charges": {"Cl274": -0.18, "H275": 0.23, "Si146": 0.98}, "hirshfeld_spins": {"Si146": 0.49, "Si135": 0.11, "Cl274": 0.09}, "localised orbitals over the valence edge of Si": [{"eV": 0.67, "spin": "up", "filling": 1.0, "largest_shares": {"Si146": 0.41, "Si135": 0.14, "Cl274": 0.09, "O199": 0.07}}]}, "top": {"iao_charges": {"Cl274": -0.3, "H275": 0.13, "Si146": 1.3}, "hirshfeld_spins": {"H275": 0.3, "O244": 0.12, "Si134": 0.1, "Si123": 0.08}, "localised orbitals over the valence edge of Si": [{"eV": 0.79, "spin": "up", "filling": 1.0, "largest_shares": {"H275": 0.36, "O244": 0.12, "Si134": 0.08, "Si111": 0.06}}]}, "end": {"iao_charges": {"Cl274": -0.29, "H275": -0.04, "Si146": 1.3}, "hirshfeld_spins": {"Si111": 0.48}, "localised orbitals over the valence edge of Si": [{"eV": 0.87, "spin": "down", "filling": 0.0, "largest_shares": {"Si111": 0.37}}]}}, "ends_in_HSE06": {"start": [{"atom": "Cl274", "bonds_angstrom": {"H275": 1.297}}, {"atom": "H275", "bonds_angstrom": {"Cl274": 1.297}}, {"atom": "Si146", "bonds_angstrom": {"O256": 1.651, "O199": 1.662, "Si135": 2.356}, "bond_angles_degrees": [105.9, 111.5, 114.7]}], "end": [{"atom": "Cl274", "bonds_angstrom": {"Si146": 2.047}}, {"atom": "H275", "bonds_angstrom": {"Si123": 1.495}}, {"atom": "Si146", "bonds_angstrom": {"O256": 1.63, "O199": 1.636, "Cl274": 2.047, "Si135": 2.335}, "bond_angles_degrees": [106.6, 106.6, 107.0, 107.6, 113.4, 115.4]}]}, "near_atoms_in_HSE06_angstrom": {"start": {"H275": [-1.01, 0.76, 0.85], "O244": [-1.42, -0.55, -0.19], "Si134": [-1.12, -0.03, -1.77], "Si123": [0.84, 1.28, -2.25], "Si181": [-1.73, -1.92, 0.65], "Cl274": [-0.29, 1.79, 1.16], "O229": [-0.39, -2.43, 1.39], "O265": [-0.21, -0.56, 3.24], "O273": [3.21, 0.45, -0.11], "Si137": [2.87, 0.2, -1.71], "O239": [2.48, 2.0, 1.82], "O243": [-2.79, -1.59, 1.81], "Si143": [0.94, 3.61, -1.57], "Si186": [3.68, 1.73, 0.78], "O235": [1.28, 4.04, 0.01], "Si146": [-2.84, 3.45, 0.62], "Si179": [2.32, 2.1, 3.42], "O217": [-4.71, 0.52, -0.02], "Si135": [-2.97, 3.5, -1.73], "Si111": [0.85, 1.27, -4.69], "O250": [1.07, 3.03, 3.92], "O220": [-4.23, 0.77, 2.6], "O199": [-4.32, 2.92, 1.15], "Si178": [-4.93, 1.42, 1.32], "O152": [-1.49, 3.46, 3.74], "O256": [-2.36, 4.91, 1.23], "Si174": [-1.31, 6.16, 1.25]}, "top, those over 0.1 Å from the start": {"H275": [0.0, 0.0, 0.0], "O244": [-1.16, -0.58, -0.19], "Cl274": [-1.33, 2.15, 1.11], "O239": [2.4, 1.91, 1.82], "O152": [-1.49, 3.72, 3.82]}, "end, those over 0.1 Å from the start": {"H275": [0.88, 1.01, 0.06], "O244": [-1.58, -0.6, -0.18], "Si123": [0.84, 1.21, -1.42], "Cl274": [-1.33, 2.18, 1.13], "O273": [3.49, 0.34, -0.06], "Si137": [2.93, 0.16, -1.63], "O239": [2.46, 1.87, 1.81], "Si143": [0.92, 3.6, -1.45], "O235": [1.22, 4.12, 0.1], "Si111": [0.87, 1.24, -4.95], "O199": [-4.21, 2.92, 1.18], "O152": [-1.49, 3.74, 3.83]}}, "other_routes_in_r²SCAN": ["Its top lies 0.00 eV over the given one's.", "Its top lies 0.02 eV over the given one's."], "run_times": ["r²SCAN relaxation in our DFT code (273 atoms): 68 s on 16 vCPUs (AMD EPYC).", "r²SCAN single point with a search for lower states in our DFT code, 6 runs (272 to 274 atoms): 159 to 360 s each on 16 vCPUs (AMD EPYC, AMD EPYC 9755, Intel Xeon).", "sketches of the reaction's routes from a model of springs: 5 s on 2 vCPUs (AMD EPYC).", "searches for saddles and their ends with a learned potential, and not DFT (274 atoms): 70 s on one shared H100.", "r²SCAN single point in our DFT code, 4 runs (274 atoms): 106 to 406 s each on 16 vCPUs (AMD EPYC, Intel Xeon).", "r²SCAN relaxation of a reaction's end in our DFT code, 14 runs (272 to 274 atoms): 186 to 1,445 s each on 16 vCPUs (AMD EPYC, Intel Xeon, Intel Xeon 6975P-C).", "r²SCAN elastic band in our DFT code, 3 runs (274 atoms): 1,210 to 1,772 s each on 32 vCPUs (AMD EPYC, Intel Xeon).", "HSE06 relaxation in our DFT code (273 atoms): 340 s on 16 vCPUs (AMD EPYC).", "HSE06 single point with a search for lower states in our DFT code (273 atoms): 35 s on one H200.", "HSE06 relaxation of a reaction's end in our DFT code, 2 runs (274 atoms): 1,118 to 1,323 s each on 16 vCPUs (Intel Xeon, Intel Xeon 6975P-C).", "HSE06 elastic band in our DFT code (274 atoms): 7,519 s on 32 vCPUs (AMD EPYC).", "HSE06 single point with a search for lower states in our DFT code, 5 runs (272 to 274 atoms): 36 to 53 s each on one H100.", "HSE06 relaxation of a reaction's end in our DFT code (272 atoms): 24 s on one H200.", "HSE06 relaxation of a reaction's end in our DFT code (273 atoms): 21 s on one H100.", "HISS single point with a search for lower states in our DFT code, 5 runs (272 to 274 atoms): 52 to 90 s each on one H100.", "HISS single point with a search for lower states in our DFT code (273 atoms): 85 s on one H200.", "RPBE single point with a search for lower states in our DFT code, 6 runs (272 to 274 atoms): 81 to 280 s each on 16 vCPUs (AMD EPYC, Intel Xeon, Intel Xeon 6975P-C).", "r²SCAN+rVV10 single point with a search for lower states in our DFT code, 6 runs (272 to 274 atoms): 128 to 428 s each on 16 vCPUs (AMD EPYC, Intel Xeon, Intel Xeon 6975P-C).", "LC-ωPBE single point with a search for lower states in our DFT code, 5 runs (272 to 274 atoms): 84 to 136 s each on one H100.", "LC-ωPBE single point with a search for lower states in our DFT code (273 atoms): 81 s on one H200.", "r²SCAN displacements of hydrogen in our DFT code, 3 runs (274 atoms): 600 to 702 s each on 16 vCPUs (AMD EPYC 9755, Intel Xeon)."]}